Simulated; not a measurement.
{"formula": "In2AlSb3", "space_group": "I-4m2", "property": "band gap under pressure", "method": {"name": "r²SCAN+rVV10, from cells of slightly less and more volume with the shape and atoms relaxed, at 0 K", "program": "dft", "known_error": "In our tests of r²SCAN on nine mostly stiff crystals without moments, the gap's dE/d ln V was on average 1.0 eV from the measured one and its dE/dP 7 meV per GPa, though a soft crystal's error per GPa can be many times that."}, "notes": ["The slopes leave out spin–orbit coupling, which can change them.", "The remaining notes are on the crystal's structure and ground state.", "Without spin–orbit coupling, a narrow gap in r²SCAN+rVV10 of a compound of Sb, Te, Hg or Tl can be too wide as well as too narrow.", "With spin–orbit coupling a gap in r²SCAN+rVV10 is usually too narrow, so it needn't be nearer the real one than the gap without."], "structure": {"cell": {"a": 4.519, "c": 19.212}, "sites": [["In", "4e", 0, 0, 0.3365], ["Al", "2a", 0, 0, 0], ["Sb", "2c", 0, 0.5, 0.25], ["Sb", "4f", 0, 0.5, 0.5761]], "relaxed_in": "r²SCAN+rVV10", "starting_structure": "a calculated one, made by putting other elements into a structure from the Materials Project or the Crystallography Open Database and relaxing it with the learned potential PET-OMat"}, "values": {"gap_slope_with_pressure_meV_per_GPa": 134, "gap_slope_with_log_volume_eV": -6.65, "least_direct_gap_slope_with_log_volume_eV": -6.65, "hydrostatic_bulk_modulus_GPa": 49.8}, "ground_state": {"method": "r²SCAN+rVV10", "program": "dft", "energy_above_hull_meV_per_atom": 8, "band_gap_eV": 0.69, "band_gap_with_spin_orbit_eV": 0.48, "magnetic_order": "none"}, "notes_on_the_results": {"notes": ["With 2% less and more volume (steps of 0.02 in ln V), and the shape and atoms relaxed, the pressure changes by +1.04 and −0.95 GPa, which is a bulk modulus of 49.8 GPa. Each 1% of volume changes a by 0.33% and c by 0.33%.", "The r²SCAN+rVV10 gap changes by +134 meV when squeezed and by −132 meV when stretched, so dE/d ln V is −6.65 eV and dE/dP is 133.7 meV per GPa.", "The gap stays direct, so the least direct gap has nearly the same slope."]}, "run_times": {"this_property": ["r²SCAN+rVV10 relaxation in a fixed cell, 5 runs (6 atoms, 243 k-points): from 8 s (1 step) to 13 s (3 steps) on 16 vCPUs, summing to 56 s.", "r²SCAN+rVV10 single point with band energies, 3 runs (6 atoms, 147 k-points, bands at 26 k-points): 9 to 17 s each on 4 vCPUs (AMD EPYC), summing to 42 s.", "Together these used 18 vCPU-minutes."]}}